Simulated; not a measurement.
{"formula": "TiMo5", "space_group": "C2/m", "property": "electric field gradients and quadrupole couplings", "method": {"name": "r²SCAN", "program": "dft", "known_error": "In our tests on 74 crystals, 83 quadrupole couplings of various elements lay typically 10% from the measured ones, and within 25% four times in five, though small ones can be far off."}, "notes": ["The gradients are for atoms at rest. Vzz is the tensor's principal value of largest size. A coupling is the size of eQVzz/h, for the isotope's tabulated quadrupole moment Q (Stone, IAEA, INDC(NDS)-0833, 2021). A site's number counts its element's sites in the structure's order."], "caution": "Some of these results are doubtful; see the notes after them.", "values": {"sites": {"Ti": {"Vzz_1e21_V_per_m2": -0.56, "asymmetry": 0.54, "Vzz_axis": "along c (towards a neighbouring Mo)", "isotope": "49Ti", "quadrupole_coupling_size_MHz": 3.34, "highest_NQR_line_MHz": 0.693}, "Mo1": {"Vzz_1e21_V_per_m2": 2.15, "asymmetry": 0.23, "isotope": "95Mo", "quadrupole_coupling_size_MHz": 1.14, "highest_NQR_line_MHz": 0.339}, "Mo2": {"Vzz_1e21_V_per_m2": 1.26, "asymmetry": 0.3, "isotope": "95Mo", "quadrupole_coupling_size_MHz": 0.673, "highest_NQR_line_MHz": 0.198}, "Mo3": {"Vzz_1e21_V_per_m2": 1.02, "asymmetry": 0.54, "isotope": "95Mo", "quadrupole_coupling_size_MHz": 0.541, "highest_NQR_line_MHz": 0.154}}}, "structure": {"cell": {"a": 9.446, "b": 4.453, "c": 5.432, "beta": 125.01}, "sites": [["Ti", "2a", 0, 0, 0], ["Mo", "2c", 0, 0, 0.5], ["Mo", "4i", 0.3295, 0, 0.6612], ["Mo", "4i", 0.3367, 0, 0.1649]], "relaxed_in": "r²SCAN", "starting_structure": "a calculated one from the Open Quantum Materials Database"}, "ground_state": {"method": "r²SCAN", "program": "dft", "energy_above_hull_meV_per_atom": 2, "magnetic_order": "none"}, "notes_on_the_results": {"notes": ["At Mo1, Mo2 and Mo3, a coarser mesh of k-points may change the gradient by up to a quarter, or by 0.04 × 10²¹ V/m² where it is small."]}, "run_times": {"this_property": ["r²SCAN single point with electric field gradients, 2 runs (6 atoms): 14 s (1,960 k-points) and 26 s (4,212 k-points) on 16 vCPUs (AMD EPYC)."]}}